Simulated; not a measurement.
{"formula": "Sr4SbPBr2", "space_group": "P2/m", "property": "band gap", "method": {"name": "HSE06, without phonons or spin–orbit coupling, but for the values that name the coupling", "program": "dft", "known_error": "In our tests on 150 semiconductors to which it gave 1 to 4 eV, HSE06 missed the measured gap by 0.3 eV on average, and was up to about 1 eV too narrow in ionic ones."}, "notes": ["The change that spin–orbit coupling makes to the gap is from HSE06 made self-consistent with it.", "In our tests on 16 gaps under 4 eV, HSE06 with the coupling was 0.2 eV narrower than measured on average, and it can be 1 eV narrower in an ionic crystal."], "structure": {"cell": {"a": 7.807, "b": 4.602, "c": 8.009, "beta": 110.06}, "sites": [["Sr", "2m", 0.2163, 0, 0.7273], ["Sr", "2n", 0.2212, 0.5, 0.2553], ["Sb", "1a", 0, 0, 0], ["P", "1f", 0, 0.5, 0.5], ["Br", "1e", 0.5, 0.5, 0], ["Br", "1g", 0.5, 0, 0.5]], "relaxed_in": "r²SCAN+rVV10", "starting_structure": "a calculated one from the Alexandria database"}, "values": {"band_gap_eV": 1.59, "gap_type": "direct", "valence_top_at": "Γ", "conduction_bottom_at": "Γ", "least_direct_gap_eV": 1.59, "band_gap_with_spin_orbit_eV": 1.53, "least_direct_gap_with_spin_orbit_eV": 1.53}, "ground_state": {"method": "r²SCAN+rVV10", "program": "dft", "energy_above_hull_meV_per_atom": 42, "band_gap_eV": 1.22, "band_gap_with_spin_orbit_eV": 1.16, "magnetic_order": "none"}, "run_times": {"this_property": ["HSE06 single point with band energies (8 atoms, 54 k-points, bands at 6 k-points): 19 s on 16 vCPUs (Intel Xeon).", "HSE06 single point (8 atoms, 18 k-points): 7 s on 16 vCPUs (Intel Xeon).", "HSE06+SOC single point (8 atoms, 18 k-points): 29 s on 16 vCPUs (Intel Xeon).", "Together these used 15 vCPU-minutes."]}}